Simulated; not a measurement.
{"formula": "YPt2GaGe", "space_group": "P4/nmm", "property": "electric field gradients and quadrupole couplings", "method": {"name": "r²SCAN", "program": "dft", "known_error": "These runs use's own PAW data, which differ from the ground state's."}, "notes": ["The gradients are for atoms at rest. Vzz is the tensor's principal value of largest size. A coupling is the size of eQVzz/h, for the isotope's tabulated quadrupole moment Q (Stone, IAEA, INDC(NDS)-0833, 2021). A site's number counts its element's sites in the structure's order.", "Spin–orbit coupling is left out, which can move the gradients at and beside Pt. In our tests it moved some heavy elements' by next to nothing, and Bi's in Bi₂Se₃ by over half."], "caution": "Some of these results are doubtful; see the notes after them.", "structure": {"origin_choice": 2, "cell": {"a": 4.191, "c": 10.442}, "sites": [["Y", "2c", 0.25, 0.25, 0.2525], ["Pt", "2a", 0.75, 0.25, 0], ["Pt", "2c", 0.25, 0.25, 0.6315], ["Ga", "2c", 0.25, 0.25, 0.8653], ["Ge", "2b", 0.75, 0.25, 0.5]], "relaxed_in": "r²SCAN", "starting_structure": "a calculated one from the Open Quantum Materials Database"}, "values": {"sites": {"Y": {"Vzz_1e21_V_per_m2": 4.09, "asymmetry": 0.0}, "Pt1": {"Vzz_1e21_V_per_m2": -0.35, "asymmetry": 0.0, "Vzz_axis": "along c"}, "Pt2": {"Vzz_1e21_V_per_m2": -2.28, "asymmetry": 0.0, "Vzz_axis": "along c (towards a neighbouring Ga)"}, "Ga": {"Vzz_1e21_V_per_m2": -4.37, "asymmetry": 0.0, "isotope": "69Ga", "quadrupole_coupling_size_MHz": 18.1, "highest_NQR_line_MHz": 9.03}, "Ge": {"Vzz_1e21_V_per_m2": -6.45, "asymmetry": 0.0, "isotope": "73Ge", "quadrupole_coupling_size_MHz": 30.6, "highest_NQR_line_MHz": 5.1}}}, "ground_state": {"method": "r²SCAN", "program": "dft", "energy_above_hull_meV_per_atom": 57, "magnetic_order": "none"}, "notes_on_the_results": {"notes": ["By Löwdin's projections in the DFT code, Pt1's d orbitals hold 8.98 electrons, and dxy + dx²−y² − (dxz + dyz)/2 − dz² is −0.07, with z along the axis of Vzz; Pt2's d orbitals hold 8.96 electrons, and dxy + dx²−y² − (dxz + dyz)/2 − dz² is −0.05, with z along the axis of Vzz. These counts move charge from anions to cations, so they compare only between sites with like neighbours, and to about 0.03 electron. A positive imbalance makes Vzz more positive, but uneven p orbitals, which aren't counted, often outweigh it.", "The gradient at Pt1 and Pt2 is what is left of large parts that cancel.", "At Y, Ga and Ge, a coarser mesh of k-points may change the gradient by up to a quarter, or by 0.04 × 10²¹ V/m² where it is small.", "We haven't compared a gradient at Pt1 and Pt2 with measurement, so the known error doesn't cover it."]}, "run_times": {"this_property": ["r²SCAN single point with electric field gradients (10 atoms, 2,250 k-points): 72 s on 4 vCPUs (Intel Xeon).", "r²SCAN single point with electric field gradients on a coarser k-mesh as a check (10 atoms, 968 k-points): 33 s on 4 vCPUs (Intel Xeon).", "r²SCAN single point (10 atoms, 486 k-points): 35 s on 4 vCPUs (Intel Xeon).", "Together these used 9.3 vCPU-minutes."]}}